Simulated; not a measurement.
{"formula": "C4H6O4Zn", "space_group": "P2_1/c", "property": "Bader charges", "method": {"name": "r²SCAN+rVV10, with Bader's analysis of the density", "program": "our DFT code", "known_error": "In our tests on over 100 crystals, our DFT code's and VASP's mean charges of an element differed by 0.01 e in the median, and by about 0.3 e at most, in perchlorates, where our DFT code's match a calculation with all the electrons."}, "notes": ["Sites are numbered by element in the order of the structure's list, and are given only where an element's atoms differ by 0.05 e or more.", "A Bader charge is not an oxidation state: in a salt it's usually smaller, and in an alloy it also counts how the atoms share the space.", "Our own script averages the atoms' charges, and gives any maximum of the density on a bond between two like atoms of a non-metal or metalloid to those atoms.", "The remaining notes are on the crystal's structure and ground state.", "The gap in r²SCAN+rVV10 is typically 20 to 30% too narrow, by our tests."], "structure": {"cell": {"a": 14.358, "b": 4.753, "c": 8.945, "beta": 102.69}, "sites": [["Zn", "4e", 0.2499, 0.1752, 0.319], ["H", "4e", 0.0141, 0.6638, 0.8467], ["H", "4e", 0.0608, 0.6618, 0.5207], ["H", "4e", 0.1068, 0.5016, 0.9837], ["H", "4e", 0.3797, 0.8066, 0.6548], ["H", "4e", 0.4271, -0.0541, 0.2943], ["H", "4e", 0.4842, 0.6191, 0.6378], ["C", "4e", 0.0794, 0.7015, 0.9338], ["C", "4e", 0.1501, 0.6509, 0.3606], ["C", "4e", 0.3525, 0.106, 0.0758], ["C", "4e", 0.4164, 0.6034, 0.6727], ["O", "4e", 0.1358, 0.1079, 0.829], ["O", "4e", 0.2218, 0.7232, 0.8317], ["O", "4e", 0.2799, 0.2055, 0.1167], ["O", "4e", 0.3688, 0.1743, 0.9472]], "relaxed_in": "r²SCAN+rVV10", "starting_structure": "a measured one from the Crystallography Open Database"}, "values": {"mean_charges_e": {"Zn": 1.39, "H": 0.07, "C": 0.81, "O": -1.26}, "charges_of_unlike_sites_e": {"C1": -0.05, "C2": 1.68, "C3": 1.66, "C4": -0.05}, "mean_basin_volumes_Å3": {"Zn": 10.6, "H": 6.6, "C": 7.9, "O": 16.3}}, "ground_state": {"method": "r²SCAN+rVV10", "program": "our DFT code", "energy_above_hull_meV_per_atom": 104, "magnetic_order": "none"}, "notes_on_the_results": {"notes": ["The remaining notes are on the crystal's structure and ground state.", "Its volume ends 10% smaller than in the measured structure from which it began. The calculation leaves out thermal and zero-point expansion."]}, "run_times": {"this_property": ["Our DFT code, r²SCAN+rVV10 single point with Bader charges (60 atoms, 80 k-points): 42 s on 16 vCPUs (AMD EPYC)."]}}